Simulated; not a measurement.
{"formula": "Ca2Nb2O7", "space_group": "P-1", "property": "band gap under pressure", "method": {"name": "r²SCAN, from cells of slightly less and more volume with the shape and atoms relaxed, at 0 K", "program": "dft", "known_error": "In our tests of r²SCAN on nine mostly stiff crystals without moments, the gap's dE/d ln V was on average 1.0 eV from the measured one and its dE/dP 7 meV per GPa, though a soft crystal's error per GPa can be many times that."}, "notes": ["The remaining notes are on the crystal's structure and ground state.", "In a wide-gap oxide of Ti, V, Nb, Ta, Mo or W, the gap in r²SCAN is typically 0 to 15% below the measured edge of absorption, by our tests."], "caution": "Some of these results are doubtful; see the notes after them.", "structure": {"cell": {"a": 6.922, "b": 7.282, "c": 7.302, "alpha": 82.17, "beta": 80, "gamma": 64.12}, "sites": [["Ca", "2i", 0.2417, 0.3467, 0.3411], ["Ca", "2i", 0.252, 0.743, 0.9678], ["Nb", "2i", 0.2342, 0.8429, 0.453], ["Nb", "2i", 0.2898, 0.2426, 0.839], ["O", "2i", 0.0494, 0.14, 0.4248], ["O", "2i", 0.1325, 0.1065, 0.9638], ["O", "2i", 0.1338, 0.4245, 0.6647], ["O", "2i", 0.2769, 0.6627, 0.2838], ["O", "2i", 0.3421, 0.3789, 0.0114], ["O", "2i", 0.3853, 0.7445, 0.6529], ["O", "2i", 0.4521, 0.9438, 0.2898]], "relaxed_in": "r²SCAN", "starting_structure": "a guess, made by putting other elements into another crystal's structure, and relaxing or resizing it with learned potentials"}, "values": {"gap_slope_with_pressure_meV_per_GPa": 0.5, "gap_slope_with_log_volume_eV": -0.04, "least_direct_gap_slope_with_log_volume_eV": -0.2, "hydrostatic_bulk_modulus_GPa": 83.4}, "ground_state": {"method": "r²SCAN", "program": "dft", "energy_above_hull_meV_per_atom": 62, "band_gap_eV": 4.61, "magnetic_order": "none"}, "notes_on_the_results": {"notes": ["With 2% less and more volume (steps of 0.02 in ln V), and the shape and atoms relaxed, the pressure changes by +1.75 and −1.59 GPa, which is a bulk modulus of 83.4 GPa. Each 1% of volume changes a by 0.24%, b by 0.41% and c by 0.35%, and the angles too.", "The r²SCAN gap changes by 0 meV when squeezed and by −1 meV when stretched, so dE/d ln V is −0.04 eV and dE/dP is 0.5 meV per GPa.", "The least direct gap changes by +3 meV when squeezed and by −5 meV when stretched, so its dE/d ln V is −0.20 eV and its dE/dP is 2.4 meV per GPa.", "A slope of under 1 eV in the volume is within the method's error, so even its sign is unsure.", "The remaining notes are on the crystal's structure and ground state.", "The crystal lies 62 meV per atom above another structure of this formula, in space group Pna2_1."]}, "run_times": {"this_property": ["r²SCAN relaxation in a fixed cell, 11 runs (22 atoms, 120 k-points): from 22 s (4 steps) to 42 s (5 steps) on 16 vCPUs (AMD EPYC), summing to 5.6 min.", "r²SCAN single point with band energies, 3 runs (22 atoms, 36 k-points, bands at 41 k-points): 9 to 12 s each on 16 vCPUs (AMD EPYC), summing to 31 s.", "Together these used 97 vCPU-minutes."]}}